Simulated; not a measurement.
{"formula": "Na2InPuI6", "space_group": "R3", "property": "Bader charges", "method": {"name": "r²SCAN+U (U = 1 eV on Pu), with Bader's analysis of the density", "program": "our DFT code", "known_error": "In our tests on over 100 crystals, our DFT code's and VASP's mean charges of an element differed by 0.01 e in the median, and by about 0.3 e at most, in perchlorates, where our DFT code's match a calculation with all the electrons."}, "notes": ["A Bader charge is not an oxidation state: in a salt it's usually smaller, and in an alloy it also counts how the atoms share the space.", "Our own script averages the atoms' charges, and gives any maximum of the density on a bond between two like atoms of a non-metal or metalloid to those atoms.", "The values leave out spin–orbit coupling.", "The remaining notes are on the crystal's structure and ground state.", "r²SCAN+U can choose the wrong magnetic order, or give one to a crystal that really has none."], "caution": "The crystal's structure or ground state is in some doubt; see the notes after the results.", "structure": {"cell": {"a": 8.091, "c": 22.408}, "sites": [["Na", "3a", 0, 0, 0], ["Na", "3a", 0, 0, 0.4883], ["In", "3a", 0, 0, 0.1865], ["Pu", "3a", 0, 0, 0.6752], ["I", "9b", 0.0032, 0.3447, 0.4163], ["I", "9b", 0.0169, 0.6349, 0.2545]], "relaxed_in": "r²SCAN+U (U = 1 eV on Pu)", "starting_structure": "a calculated one from the Alexandria database"}, "values": {"mean_charges_e": {"Na": 0.87, "In": 0.67, "Pu": 1.81, "I": -0.7}, "mean_basin_volumes_Å3": {"Na": 10.6, "In": 33.0, "Pu": 23.3, "I": 56.1}}, "ground_state": {"method": "r²SCAN+U", "program": "our DFT code", "energy_above_hull_meV_per_atom": 23, "magnetic_order": "ferromagnetic", "kind_of_order_is_decided_in_this_method": false}, "notes_on_the_results": {"notes": ["The basins leave out 2% of the cell, where the density is under 0.001 electrons per bohr³.", "The remaining notes are on the crystal's structure and ground state.", "The ground state's moments on plutonium are the spins alone, without the orbital moments that spin–orbit coupling brings. The real moments on plutonium, and their order, may be quite different, or they may vanish.", "The magnetic order is undecided, since the lowest states are too close to rank with confidence. The spins lie 8.1 Å or more apart and hardly couple, so they would be paramagnetic at all but the lowest temperatures.", "An order of the f orbitals shifts atoms by up to 0.03 Å, which is averaged out in the structure that is given."]}, "run_times": {"this_property": ["Our DFT code, r²SCAN+U single point with Bader charges (10 atoms, 120 k-points, spin-polarised): 2.5 min on 16 vCPUs (Intel Xeon)."]}}